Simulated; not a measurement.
{"formula": "SrCa2YPt", "space_group": "P4/mmm", "property": "orbital make-up of the electronic states", "method": {"name": "r²SCAN, with Löwdin's projections of the states", "program": "our DFT code", "known_error": "In our tests on 61 crystals, our DFT code and VASP agreed within 0.05 eV on a centre and 1 point on a share nine times in ten, but another choice of orbitals often changes a share by 10 to 60% of itself, and typically moves a centre by 0.1 eV, or by 0.3 for an early metal's d and 0.7 for a metal's p."}, "notes": ["Our DFT code projects the states on free atoms' orbitals, made orthogonal by Löwdin's method, and our own script averages over energy, so counts and shares are approximate.", "A shell's centre is the mean energy of the middle 80% of its filled states, over all its element's atoms, and its marks are the means around their 10% and 90% points. Its count includes its share of the bonds, so a formally empty shell has one too.", "Energies are from the Fermi level, and states are counted down to −12 eV, or −17 for Y 4d. A shell may have gaps between its marks, so its centre is a mean and needn't be a level. Weight in a distant band can pull a mark far out, and the centre too.", "Densities of states are of both spins, and are converged to about 5%, except beside narrow peaks and in dips. Those at the Fermi level are averaged over about 0.1 eV, so beside a steep edge they take in its tail.", "The rest of the states lies in shells that aren't named, such as most elements' outer s, or in no orbital, as between the atoms. Most metals' empty p shells aren't projected on, so their neighbours' counts and shares take in part of that weight.", "The empty d shells of Sr and Ca are projected on for the shares, and not for the counts.", "The d shells of Sr, Ca and Y are wide enough to take in part of the neighbours' states, so their weight in the filled states and at the Fermi level can be too high.", "These states are calculated without spin–orbit coupling, which would split Pt 5d."], "structure": {"cell": {"a": 5.762, "c": 5.467}, "sites": [["Sr", "1a", 0, 0, 0], ["Ca", "2e", 0, 0.5, 0.5], ["Y", "1c", 0.5, 0.5, 0], ["Pt", "1d", 0.5, 0.5, 0.5]], "relaxed_in": "r²SCAN", "starting_structure": "a calculated one from the Alexandria database"}, "values": {"filled_shells": {"Y 4d": {"electrons_per_atom": 2.1, "centre_eV": -1.57, "lower_mark_eV": -4.1, "upper_mark_eV": -0.2}, "Pt 5d": {"electrons_per_atom": 9.3, "centre_eV": -3.58, "lower_mark_eV": -3.9, "upper_mark_eV": -3.2}}, "states_at_the_fermi_level_per_eV_per_atom": 0.59, "mean_states_per_eV_per_atom_in_ranges_from_the_fermi_level": {"−1.5 to 0 eV": 0.62, "−0.3 to 0 eV": 0.63, "0 to 0.3 eV": 0.78, "0 to 1.5 eV": 1.1}, "shares_at_the_fermi_level_percent": {"Sr 4d": 28, "Y 4d": 28, "Ca 3d": 21, "Pt 5d": 3, "the rest": 20}, "states_at_the_fermi_level_per_eV_per_atom_of_its_element": {"Sr 4d": 0.84, "Ca 3d": 0.31, "Y 4d": 0.83, "Pt 5d": 0.077}}, "ground_state": {"method": "r²SCAN", "program": "our DFT code", "energy_above_hull_meV_per_atom": 84, "magnetic_order": "none"}, "notes_on_the_results": {"notes": ["Within 1.5 eV of the Fermi level the density of states, per eV and atom and averaged over about 0.1 eV, is highest (2.10) at +0.80 eV. It stays above half of that from +0.58 to +0.97 eV. Within 1.5 eV of the Fermi level it is lowest (0.40) at the lower end of that range."]}, "run_times": {"this_property": ["Our DFT code, r²SCAN single point with density of states, 2 runs (5 atoms, 252 k-points, 12×12×12 k-mesh for the density of states): 25 to 44 s each on 4 vCPUs.", "Of these, the runs added for the analysis of the shells (methods run: r²SCAN) used 2.9 vCPU-minutes.", "Of these, the runs added for the analysis of the Fermi level (methods run: r²SCAN) used 1.7 vCPU-minutes.", "A calculation may also rest on runs that weren't added for it."]}}